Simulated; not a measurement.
{"formula": "Mg2Pd3Pt4", "space_group": "C2/m", "property": "Bader charges", "method": {"name": "r²SCAN, with Bader's analysis of the density", "program": "our DFT code", "known_error": "In our tests on over 100 crystals, our DFT code's and VASP's mean charges of an element differed by 0.01 e in the median, and by about 0.3 e at most, in perchlorates, where our DFT code's match a calculation with all the electrons."}, "notes": ["Sites are numbered by element in the order of the structure's list, and are given only where an element's atoms differ by 0.05 e or more.", "A Bader charge is not an oxidation state: in a salt it's usually smaller, and in an alloy it also counts how the atoms share the space.", "Our own script averages the atoms' charges, and gives any maximum of the density on a bond between two like atoms of a non-metal or metalloid to those atoms.", "Electrons between the atoms, as in an electride, count as an atom's unless the density has a maximum there.", "The values leave out spin–orbit coupling."], "values": {"mean_charges_e": {"Mg": 1.64, "Pd": -0.25, "Pt": -0.63}, "charges_of_unlike_sites_e": {"Pt1": -0.6, "Pt2": -0.66}, "mean_basin_volumes_Å3": {"Mg": 5.1, "Pd": 16.5, "Pt": 19.3}}, "structure": {"cell": {"a": 8.832, "b": 3.948, "c": 8.329, "beta": 109.25}, "sites": [["Mg", "4i", 0.3361, 0, 0.7795], ["Pd", "2a", 0, 0, 0], ["Pd", "4i", 0.3334, 0, 0.4473], ["Pt", "4i", 0.0048, 0, 0.6681], ["Pt", "4i", 0.3322, 0, 0.1104]], "relaxed_in": "r²SCAN", "starting_structure": "a calculated one from the Alexandria database"}, "ground_state": {"method": "r²SCAN", "program": "our DFT code", "energy_above_hull_meV_per_atom": 34, "magnetic_order": "none"}, "run_times": {"this_property": ["Our DFT code, r²SCAN single point with Bader charges (9 atoms, 675 k-points): 16 s on 16 vCPUs (AMD EPYC)."]}}